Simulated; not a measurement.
{"formula": "BaAl4Te7", "space_group": "Pmn2_1", "property": "orbital make-up of the electronic states", "method": {"name": "r²SCAN+rVV10, with Löwdin's projections of the states", "program": "our DFT code", "known_error": "In our tests on 61 crystals, our DFT code and VASP agreed within 0.05 eV on a centre and 1 point on a share nine times in ten, but another choice of orbitals often changes a share by 10 to 60% of itself, and typically moves a centre by 0.1 eV, or by 0.3 for an early metal's d and 0.7 for a metal's p."}, "notes": ["Our DFT code projects the states on free atoms' orbitals, made orthogonal by Löwdin's method, and our own script averages over energy, so counts and shares are approximate.", "A shell's centre is the mean energy of the middle 80% of its filled states, over all its element's atoms, and its marks are the means around their 10% and 90% points. Its count includes its share of the bonds, so a formally empty shell has one too.", "Energies are from the valence-band top, and states are counted down to −17 eV. A shell may have gaps between its marks, so its centre is a mean and needn't be a level. Weight in a distant band can pull a mark far out, and the centre too.", "The shares of the highest filled and the lowest empty state are means over any states that are degenerate with them. Those within 0.3 eV can differ, since a flatter band nearby can outweigh that state.", "The rest of the states lies in shells that aren't named, such as most elements' outer s, or in no orbital, as between the atoms. Most metals' empty p shells aren't projected on, so their neighbours' counts and shares take in part of that weight.", "The empty d shell of Ba is projected on for the shares, and not for the counts.", "The d shell of Ba is wide enough to take in part of the neighbours' states, so its weight in the filled states can be too high.", "These states are calculated without spin–orbit coupling, which would split Ba 5p and Te 5p.", "The remaining notes are on the crystal's structure and ground state.", "The gap in r²SCAN+rVV10 is typically 20 to 30% too narrow, by our tests.", "With spin–orbit coupling a gap in r²SCAN+rVV10 is usually too narrow, so it needn't be nearer the real one than the gap without."], "caution": "The crystal's structure or ground state is in some doubt; see the notes after the results.", "structure": {"cell": {"a": 16.753, "b": 7.065, "c": 6.76}, "sites": [["Ba", "2a", 0, 0.1359, 0], ["Al", "4b", 0.121, 0.6649, 0.329], ["Al", "4b", 0.2488, 0.1792, 0.3446], ["Te", "2a", 0, 0.8594, 0.4619], ["Te", "4b", 0.1124, 0.3164, 0.4495], ["Te", "4b", 0.1131, 0.6888, 0.9452], ["Te", "4b", 0.2417, 0.1822, 0.9497]], "relaxed_in": "r²SCAN+rVV10", "starting_structure": "a calculated one from the Alexandria database"}, "values": {"filled_shells": {"Ba 5p": {"electrons_per_atom": 6.0, "centre_eV": -13.56, "lower_mark_eV": -13.6, "upper_mark_eV": -13.5}, "Al 3p": {"electrons_per_atom": 1.8, "centre_eV": null, "lower_mark_eV": null, "upper_mark_eV": -1.3}, "Te 5s": {"electrons_per_atom": 1.7, "centre_eV": -10.6, "lower_mark_eV": -11.6, "upper_mark_eV": -6.4}, "Te 5p": {"electrons_per_atom": 4.5, "centre_eV": -2.03, "lower_mark_eV": -4.7, "upper_mark_eV": -0.4}}, "shares_within_0.3_eV_of_the_valence_band_top_percent": {"Te 5p": 89, "Ba 5d": 4, "Al 3p": 3, "Te 5s": 1, "the rest": 3}, "shares_within_0.3_eV_of_the_conduction_band_bottom_percent": {"Ba 5d": 21, "Al 3p": 21, "Te 5p": 18, "Te 5s": 5, "the rest": 36}, "shares_of_the_highest_filled_state_percent": {"Te 5p": 90, "Ba 5d": 2, "Al 3p": 2, "Te 5s": 1, "the rest": 4}, "shares_of_the_lowest_empty_state_percent": {"Ba 5d": 24, "Al 3p": 20, "Te 5p": 17, "Te 5s": 5, "the rest": 35}}, "ground_state": {"method": "r²SCAN+rVV10", "program": "our DFT code", "energy_above_hull_meV_per_atom": 33, "magnetic_order": "none"}, "notes_on_the_results": {"notes": ["Part of Al 3p lies far down, among the s bands, which pull its lower mark down to −10.9 eV, and can pull its centre too, which comes out at −4.65 eV, so neither is given as a value.", "The highest energy at which Ba 5p holds most of the states is −13.50 eV, and the next band begins 1.40 eV above that.", "The remaining notes are on the crystal's structure and ground state.", "The ground state's band edges weren't searched for again with spin–orbit coupling, so its gap with that may be too wide."]}, "run_times": {"this_property": ["Our DFT code, r²SCAN+rVV10 single point with density of states, 2 runs (24 atoms, 48 k-points, 256-point k-mesh for the density of states): 2.4 to 3.3 min each on 16 vCPUs (AMD EPYC).", "Of these, the runs added for the analysis of the shells (methods run: r²SCAN+rVV10) used 38 vCPU-minutes.", "Of these, the runs added for the analysis of the band edges (methods run: r²SCAN+rVV10) used 53 vCPU-minutes.", "A calculation may also rest on runs that weren't added for it."]}}